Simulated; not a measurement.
{"formula": "BaPbF6", "space_group": "R-3", "property": "point defect", "of": {"defect": "interstitial F"}, "method": {"name": "r²SCAN supercell at one k-point, searched from several starting structures in PBEsol, relaxed in VASP, given its energies by single points in our DFT code, corrected for its size, and set against HSE06's band edges", "program": "VASP 6.6.1 for the supercells' structures, with our DFT code for their energies, our DFT code for the band edges and the permittivity, and pydefect 0.10.1 for the correction", "known_error": "This sort of defect wasn't checked systematically, but donors' levels deeper than 0.1 eV were 0.4 eV from measured ones on average, and anion vacancies' 0.6 eV; formation energies were 0.5 eV off for Schottky and Frenkel pairs, nearly all in halides, and a like calculation of neutral oxygen vacancies was 0.8 eV off. All those tests but the oxygen vacancies' had VASP's energies for the supercells, and not our DFT code's. The cells weren't relaxed again in our DFT code, which would usually change the energies only slightly. A capture's relaxation and emission peak are more sensitive to that."}, "notes": ["Charges from +1 to −1 were calculated, in a supercell of 64 atoms whose images lie 10.0 Å apart. There, at one mean-value k-point, away from Γ, VASP relaxed nine defect structures with PBEsol, and then, with r²SCAN, the best at each charge that the defect held. A relaxation stops, often at its first step in the second functional, once it is predicted to gain under 4 meV more in the first or 8 meV in the second, and that gain is counted. One that runs out of steps may have up to 50 meV left. The size correction (after Kumagai and Oba) uses a static permittivity of 9.2 to 9.9 by axis.", "The remaining notes are on the crystal's structure and ground state.", "The gap of a halide in r²SCAN is typically 25 to 35% too narrow, by our tests."], "caution": "Some of these results are doubtful; see the notes after them.", "structure": {"cell": {"a": 7.449, "c": 7.517}, "sites": [["Ba", "3a", 0, 0, 0], ["Pb", "3b", 0, 0, 0.5], ["F", "18f", 0.059, 0.2379, 0.6768]], "relaxed_in": "r²SCAN", "starting_structure": "a calculated one from the Materials Cloud three-dimensional crystals database, as copied in the data set Massive Atomic Diversity"}, "values": {"host_band_gap_eV": 5.36, "stable_charges": [1, 0, -1], "transition_levels": [{"charges": "+1/0", "above_valence_band_eV": 1.67, "below_conduction_band_eV": 3.7}, {"charges": "0/-1", "above_valence_band_eV": 2.47, "below_conduction_band_eV": 2.89}], "formation_energy_with_fermi_level_at_valence_band_top_eV": {"+1": 0.52, "0": 2.19, "-1": 4.66}, "formation_energy_with_fermi_level_in_mid_gap_eV": 1.98, "growth_for_these_energies": {"favours_the_defect": "most", "chemical_potentials_from_elements_at_0_K_eV": {"F": -1.09}, "in_equilibrium_with": ["F₂ gas at 1000 K and 1 bar"]}, "opposite_growth": {"chemical_potentials_from_elements_at_0_K_eV": {"F": -1.49}, "in_equilibrium_with": ["solid Ba₂PbF₈ (structure by analogy)", "solid Pb₃F₈ (structure by analogy)"], "adds_to_formation_energy_eV": 0.4}, "unpaired_electrons": {"+1": 0, "0": 1, "-1": 0}, "capture_of_a_carrier": {"charge_before": 0, "captures": "electron", "zero_phonon_line_eV": 2.89, "relaxation_energy_eV": null, "mean_phonon_energy_meV": null, "huang_rhys_factor": null, "classical_barrier_to_nonradiative_capture_eV": null, "emission_peak_if_radiative_eV": null, "emission_width_at_300_K_eV": null}}, "ground_state": {"method": "r²SCAN", "program": "our DFT code", "energy_above_hull_meV_per_atom": 0, "magnetic_order": "none"}, "notes_on_the_results": {"notes": ["Aligned by the mean electrostatic potential, HSE06's valence-band top lies 0.98 eV below r²SCAN's, and its conduction-band bottom 0.37 eV above r²SCAN's, whose gap is 4.01 eV with the supercell's settings. These values leave out spin–orbit coupling, which widens the ground state's gap by 0.02 eV. Unless it is said below, a deep level stays put while those edges move, so its depth changes by that edge's shift.", "The formation energies and levels are from single points in our DFT code with r²SCAN, at the same k-point, on the structures that VASP relaxed: the perfect cell's and the defect's at charges of +1, 0 and −1. The elements' energies are our DFT code's too, as the chemical potentials are. The structures, the spins, the orbitals that decide which states count and the relaxation that follows a capture are VASP's. So are r²SCAN's own gap and band edges above, and the energy by which the perfect crystal traps a carrier, which therefore compares only roughly with the energies here.", "At a charge of −1, it has 1 Pb at 2.11 Å, 3 F at 2.41 to 2.46 Å and 1 Ba at 2.54 Å, and 2 F atoms have moved 0.7 to 0.8 Å away from it. At a charge of 0, with one unpaired electron and 83% of the atoms' spin on two F, it has 2 F at 1.97 to 2.14 Å and 1 Pb at 2.28 Å, and one F atom has moved 1.0 Å away from it. At a charge of +1, it has 2 F at 1.69 to 1.72 Å.", "From its element at 0 K, whatever else that would form, it costs 1.09 eV less.", "At a charge of 0 the defect can capture an electron from the conduction-band bottom, which frees 2.89 eV. The energy that the atoms then give to phonons is uncertain, since before they move the captured carrier may lie partly in a band, so it isn't given, and nor is what follows from it. Any error in HSE06's gap passes into these energies. The electron is taken from its band's edge, though by this method it first traps itself in this crystal, by 1.15 eV, which would lower the zero-phonon line by as much.", "F₂ is taken as no richer than at 1000 K and 1 bar, and all else is at 0 K. With the Fermi level less than 0.70 eV below the conduction-band bottom its energy is below zero, so it would form until it had pushed the Fermi level back.", "By this method, the last hole at a charge of +1 is bound hardly more deeply, if at all, than one that traps itself in the perfect crystal, which gains 1.52 eV with its self-interaction avoided. So it may belong or pass to the host, and that charge may not be stable. Each charge's spin was chosen at a k-point that splits degenerate levels, and in PBEsol unless another came close there, so a higher one may be the true one. Only its likeliest places were calculated, so a lower one may have been missed. Only the nearest neighbours are listed, so longer bonds may be left out. In such a compound of Pb, HSE06's gap may be too wide as well as too narrow, and the levels' depths err with it. The edges' error also passes into the formation energies of charged states, and of those with a shallow or localised carrier."]}, "run_times": {"this_property": ["Our DFT code, r²SCAN single point (8 atoms, 81 k-points): 6 s on 4 vCPUs (AMD EPYC).", "Our DFT code, HSE06 single point with band energies (8 atoms, 54 k-points, bands at 2 k-points): 19 s on 16 vCPUs (AMD EPYC).", "Our DFT code, r²SCAN single point with band energies (8 atoms, 160 k-points, bands at 4 k-points): 8 s on 4 vCPUs (AMD EPYC).", "Our DFT code, r²SCAN DFPT Γ-point phonons, permittivity and Born charges with their ground state (8 atoms, 81 k-points, further k-points of its own for the field's response): 16 s on 16 vCPUs (AMD EPYC).", "pydefect, finite-size charge corrections, 11 runs: 2 to 3 s each on 4 vCPUs (Intel Xeon), summing to 24 s.", "Our DFT code, r²SCAN single point, 4 runs (1 k-point): from 36 s (65 atoms, charged cell) to 55 s (65 atoms, spin-polarised) on 4 vCPUs (Intel Xeon), summing to 3.2 min.", "Its runs, timed or not, include those on the perfect crystal, and any on an element, but not those behind its hull of competing phases."]}}